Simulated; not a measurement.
{"material": "amorphous LaTaO₄ on 4H-SiC", "family": "amorphous insulators on GaN and silicon carbide", "design": {"channel": "4H-SiC", "host": "La", "guest": "Ta", "share": 0.5, "nitrogen": 0}, "what": "one periodic stack of amorphous LaTaO₄ and 4H-SiC(0001), with two interfaces", "formula": "La15Ta15C120H24O72Si120", "method": "Quenched from the melt with the learned potential PET-MAD, and partly relaxed in r²SCAN with the channel's inner planes held. The barriers use this stack's line-up, HSE06 edges for the channel, and dielectric-dependent PBE0 edges for the vibrating glass. The channel is two mirrored halves, whose backs are capped with hydrogen and face each other across a gap.", "check_against_measurements": {"summary": "Barriers for holes were compared with 18 photoemission values from three groups, mostly of simple oxides on GaN. A change of insulator within one group's values was 0.63 eV off, against 1.03 eV for predicting no change, but among the metal oxides alone it was hardly better than predicting no change. Barriers for electrons failed the same check (1.6 eV off, no better than no change), and oxynitrides, the interface's own dipole and the other properties are unchecked.", "properties": {"barrier for holes": {"bar": "missed, with an error in a change of 0.63 eV, where 0.5 was allowed and predicting no change gives 1.03", "least_change_taken_as_resolved": "0.65 eV"}}, "failed": {"barrier for electrons": "an error in a change of 1.63 eV, against a bar of 0.50 and 1.60 for predicting no change"}}, "known_limit": "Against 12 measured cases on GaN and SiC, ten of this method's conduction edges were within about 0.8 eV, as often high as low. MgO's was about 3 eV too low, and that of an oxide of Al and Ti 1.5 eV too high. So a change in the barrier for electrons between insulators was no better than predicting none.", "caveats": ["By our own rule, a cell is partly crystallised if its cations' strongest Bragg peak is over half a perfect crystal's. Glassy ones have 0.15 to 0.4 of it, and some lie between.", "The hybrid's gaps of these glasses can miss those of real films by about 2 eV either way. Silica's is 9.9 eV against a measured 8.9 (Afanas'ev and Stesmans, 2000), and MgO's barriers on GaN are 2.3 eV for holes and 0.1 for electrons, against a measured 1.2 and 2.8 (Supardan and colleagues, 2019)."], "quench_ps": 13.8, "partly_crystallised": false, "strongest_bragg_peak_of_the_cations": 0.41, "barriers_ev": {"electrons": 0.42, "holes": 2.241}, "r2scan_gap_at_one_k_point_ev": 1.981, "largest_force_left_ev_angstrom": 0.083, "structure_from_learned_potential": {"lattice_angstrom": [[9.228, 5.328, 0.0], [-9.228, 5.328, 0.0], [0.0, 0.0, 45.884]], "sites_fractional": [["Si", 0.0002, 0.501, 0.5963], ["Si", 0.1651, 0.8378, 0.5986], ["Si", 0.0004, 0.0036, 0.5967], ["Si", 0.1675, 0.3367, 0.5962], ["Si", 0.3331, 0.6691, 0.5976], ["Si", 0.3367, 0.1711, 0.5978], ["Si", 0.4981, 0.5048, 0.599], ["Si", 0.6699, 0.8379, 0.5972], ["Si", 0.5019, 0.0046, 0.5978], ["Si", 0.669, 0.3357, 0.5973], ["Si", 0.8316, 0.6685, 0.5972], ["Si", 0.8345, 0.17, 0.596], ["C", 0.167, 0.6704, 0.5843], ["C", 0.3343, 0.0024, 0.5844], ["C", 0.1686, 0.1698, 0.5837], ["C", 0.3335, 0.503, 0.5835], ["C", 0.5008, 0.8364, 0.5846], ["C", 0.5028, 0.3394, 0.5848], ["C", 0.6646, 0.6686, 0.5841], ["C", 0.8345, 0.0038, 0.583], ["C", 0.6676, 0.1689, 0.5831], ["C", 0.8341, 0.5021, 0.5835], ["C", 0.9992, 0.8362, 0.5835], ["C", 0.0006, 0.3351, 0.5828], ["Si", 0.1668, 0.6676, 0.5428], ["Si", 0.3334, 0.0002, 0.5429], ["Si", 0.167, 0.167, 0.5425], ["Si", 0.3336, 0.5005, 0.5424], ["Si", 0.5, 0.8338, 0.5428], ["Si", 0.5006, 0.3348, 0.543], ["Si", 0.6659, 0.6666, 0.5427], ["Si", 0.8335, 0.0004, 0.5421], ["Si", 0.6666, 0.1669, 0.5422], ["Si", 0.8333, 0.5002, 0.5424], ["Si", 1.0, 0.8339, 0.5426], ["Si", 1.0, 0.3335, 0.5419], ["C", 0.1667, 0.5, 0.5288], ["C", 0.3333, 0.8333, 0.5288], ["C", 0.1667, 1.0, 0.5288], ["C", 0.3333, 0.3333, 0.5288], ["C", 0.5, 0.6667, 0.5288], ["C", 0.5, 0.1667, 0.5288], ["C", 0.6667, 0.5, 0.5288], ["C", 0.8333, 0.8333, 0.5288], ["C", 0.6667, 1.0, 0.5288], ["C", 0.8333, 0.3333, 0.5288], ["C", 0.0, 0.6667, 0.5288], ["C", 0.0, 0.1667, 0.5288], ["Si", 0.1667, 0.5, 0.4875], ["Si", 0.3333, 0.8333, 0.4875], ["Si", 0.1667, 1.0, 0.4875], ["Si", 0.3333, 0.3333, 0.4875], ["Si", 0.5, 0.6667, 0.4875], ["Si", 0.5, 0.1667, 0.4875], ["Si", 0.6667, 0.5, 0.4875], ["Si", 0.8333, 0.8333, 0.4875], ["Si", 0.6667, 1.0, 0.4875], ["Si", 0.8333, 0.3333, 0.4875], ["Si", 0.0, 0.6667, 0.4875], ["Si", 0.0, 0.1667, 0.4875], ["C", 0.1667, 0.6667, 0.4738], ["C", 0.3333, 0.0, 0.4738], ["C", 0.1667, 0.1667, 0.4738], ["C", 0.3333, 0.5, 0.4738], ["C", 0.5, 0.8333, 0.4738], ["C", 0.5, 0.3333, 0.4738], ["C", 0.6667, 0.6667, 0.4738], ["C", 0.8333, 0.0, 0.4738], ["C", 0.6667, 0.1667, 0.4738], ["C", 0.8333, 0.5, 0.4738], ["C", 0.0, 0.8333, 0.4738], ["C", 0.0, 0.3333, 0.4738], ["Si", 0.1667, 0.6667, 0.4326], ["Si", 0.3333, 0.0, 0.4326], ["Si", 0.1667, 0.1667, 0.4326], ["Si", 0.3333, 0.5, 0.4326], ["Si", 0.5, 0.8333, 0.4326], ["Si", 0.5, 0.3333, 0.4326], ["Si", 0.6667, 0.6667, 0.4326], ["Si", 0.8333, 0.0, 0.4326], ["Si", 0.6667, 0.1667, 0.4326], ["Si", 0.8333, 0.5, 0.4326], ["Si", 0.0, 0.8333, 0.4326], ["Si", 0.0, 0.3333, 0.4326], ["C", 1.0, 0.5, 0.419], ["C", 0.1667, 0.8333, 0.419], ["C", 0.0, 0.0, 0.419], ["C", 0.1667, 0.3333, 0.419], ["C", 0.3333, 0.6667, 0.419], ["C", 0.3333, 0.1667, 0.419], ["C", 0.5, 0.5, 0.419], ["C", 0.6667, 0.8333, 0.419], ["C", 0.5, 1.0, 0.419], ["C", 0.6667, 0.3333, 0.419], ["C", 0.8333, 0.6667, 0.419], ["C", 0.8333, 0.1667, 0.419], ["Si", 1.0, 0.5, 0.3778], ["Si", 0.1667, 0.8333, 0.3778], ["Si", 0.0, 0.0, 0.3778], ["Si", 0.1667, 0.3333, 0.3778], ["Si", 0.3333, 0.6667, 0.3778], ["Si", 0.3333, 0.1667, 0.3778], ["Si", 0.5, 0.5, 0.3778], ["Si", 0.6667, 0.8333, 0.3778], ["Si", 0.5, 1.0, 0.3778], ["Si", 0.6667, 0.3333, 0.3778], ["Si", 0.8333, 0.6667, 0.3778], ["Si", 0.8333, 0.1667, 0.3778], ["C", 0.1667, 0.6667, 0.364], ["C", 0.3333, 0.0, 0.364], ["C", 0.1667, 0.1667, 0.364], ["C", 0.3333, 0.5, 0.364], ["C", 0.5, 0.8333, 0.364], ["C", 0.5, 0.3333, 0.364], ["C", 0.6667, 0.6667, 0.364], ["C", 0.8333, 0.0, 0.364], ["C", 0.6667, 0.1667, 0.364], ["C", 0.8333, 0.5, 0.364], ["C", 0.0, 0.8333, 0.364], ["C", 0.0, 0.3333, 0.364], ["H", 0.1667, 0.6667, 0.3407], ["H", 0.3333, 0.0, 0.3407], ["H", 0.1667, 0.1667, 0.3407], ["H", 0.3333, 0.5, 0.3407], ["H", 0.5, 0.8333, 0.3407], ["H", 0.5, 0.3333, 0.3407], ["H", 0.6667, 0.6667, 0.3407], ["H", 0.8333, 0.0, 0.3407], ["H", 0.6667, 0.1667, 0.3407], ["H", 0.8333, 0.5, 0.3407], ["H", 0.0, 0.8333, 0.3407], ["H", 0.0, 0.3333, 0.3407], ["Si", 0.9995, 0.502, 0.9982], ["Si", 0.1682, 0.8388, 0.9999], ["Si", 0.9979, 0.9982, 0.9999], ["Si", 0.168, 0.3323, 0.9978], ["Si", 0.3308, 0.669, 0.9993], ["Si", 0.3415, 0.1696, 0.9999], ["Si", 0.4993, 0.5008, 0.999], ["Si", 0.6635, 0.8305, 0.0], ["Si", 0.499, 0.9973, 0.9997], ["Si", 0.6715, 0.3351, 0.9989], ["Si", 0.8331, 0.6688, 0.9976], ["Si", 0.8329, 0.1661, 0.0083], ["C", 0.1643, 0.6677, 0.0132], ["C", 0.337, 0.0017, 0.0141], ["C", 0.1678, 0.1661, 0.0124], ["C", 0.3312, 0.4998, 0.0128], ["C", 0.4995, 0.8331, 0.0136], ["C", 0.5053, 0.337, 0.0135], ["C", 0.667, 0.6667, 0.0132], ["C", 0.8319, 0.9984, 0.0142], ["C", 0.6655, 0.1657, 0.0137], ["C", 0.835, 0.5028, 0.0127], ["C", 0.9981, 0.8334, 0.0135], ["C", 0.0013, 0.3344, 0.0128], ["Si", 0.1659, 0.6669, 0.0544], ["Si", 0.3338, 1.0, 0.0549], ["Si", 0.1675, 0.1667, 0.0542], ["Si", 0.3331, 0.4998, 0.0542], ["Si", 0.4992, 0.8326, 0.0548], ["Si", 0.5012, 0.3346, 0.0545], ["Si", 0.6666, 0.666, 0.0544], ["Si", 0.833, 0.9988, 0.0559], ["Si", 0.6654, 0.1665, 0.0556], ["Si", 0.8337, 0.5016, 0.0541], ["Si", 0.9996, 0.8329, 0.0545], ["Si", 0.0014, 0.3348, 0.0552], ["C", 0.1667, 0.5, 0.0685], ["C", 0.3333, 0.8333, 0.0685], ["C", 0.1667, 1.0, 0.0685], ["C", 0.3333, 0.3333, 0.0685], ["C", 0.5, 0.6667, 0.0685], ["C", 0.5, 0.1667, 0.0685], ["C", 0.6667, 0.5, 0.0685], ["C", 0.8333, 0.8333, 0.0685], ["C", 0.6667, 1.0, 0.0685], ["C", 0.8333, 0.3333, 0.0685], ["C", 0.0, 0.6667, 0.0685], ["C", 0.0, 0.1667, 0.0685], ["Si", 0.1667, 0.5, 0.1097], ["Si", 0.3333, 0.8333, 0.1097], ["Si", 0.1667, 1.0, 0.1097], ["Si", 0.3333, 0.3333, 0.1097], ["Si", 0.5, 0.6667, 0.1097], ["Si", 0.5, 0.1667, 0.1097], ["Si", 0.6667, 0.5, 0.1097], ["Si", 0.8333, 0.8333, 0.1097], ["Si", 0.6667, 1.0, 0.1097], ["Si", 0.8333, 0.3333, 0.1097], ["Si", 0.0, 0.6667, 0.1097], ["Si", 0.0, 0.1667, 0.1097], ["C", 0.1667, 0.6667, 0.1235], ["C", 0.3333, 0.0, 0.1235], ["C", 0.1667, 0.1667, 0.1235], ["C", 0.3333, 0.5, 0.1235], ["C", 0.5, 0.8333, 0.1235], ["C", 0.5, 0.3333, 0.1235], ["C", 0.6667, 0.6667, 0.1235], ["C", 0.8333, 0.0, 0.1235], ["C", 0.6667, 0.1667, 0.1235], ["C", 0.8333, 0.5, 0.1235], ["C", 0.0, 0.8333, 0.1235], ["C", 0.0, 0.3333, 0.1235], ["Si", 0.1667, 0.6667, 0.1646], ["Si", 0.3333, 0.0, 0.1646], ["Si", 0.1667, 0.1667, 0.1646], ["Si", 0.3333, 0.5, 0.1646], ["Si", 0.5, 0.8333, 0.1646], ["Si", 0.5, 0.3333, 0.1646], ["Si", 0.6667, 0.6667, 0.1646], ["Si", 0.8333, 0.0, 0.1646], ["Si", 0.6667, 0.1667, 0.1646], ["Si", 0.8333, 0.5, 0.1646], ["Si", 0.0, 0.8333, 0.1646], ["Si", 0.0, 0.3333, 0.1646], ["C", 1.0, 0.5, 0.1782], ["C", 0.1667, 0.8333, 0.1782], ["C", 0.0, 0.0, 0.1782], ["C", 0.1667, 0.3333, 0.1782], ["C", 0.3333, 0.6667, 0.1782], ["C", 0.3333, 0.1667, 0.1782], ["C", 0.5, 0.5, 0.1782], ["C", 0.6667, 0.8333, 0.1782], ["C", 0.5, 1.0, 0.1782], ["C", 0.6667, 0.3333, 0.1782], ["C", 0.8333, 0.6667, 0.1782], ["C", 0.8333, 0.1667, 0.1782], ["Si", 1.0, 0.5, 0.2195], ["Si", 0.1667, 0.8333, 0.2195], ["Si", 0.0, 0.0, 0.2195], ["Si", 0.1667, 0.3333, 0.2195], ["Si", 0.3333, 0.6667, 0.2195], ["Si", 0.3333, 0.1667, 0.2195], ["Si", 0.5, 0.5, 0.2195], ["Si", 0.6667, 0.8333, 0.2195], ["Si", 0.5, 1.0, 0.2195], ["Si", 0.6667, 0.3333, 0.2195], ["Si", 0.8333, 0.6667, 0.2195], ["Si", 0.8333, 0.1667, 0.2195], ["C", 0.1667, 0.6667, 0.2332], ["C", 0.3333, 0.0, 0.2332], ["C", 0.1667, 0.1667, 0.2332], ["C", 0.3333, 0.5, 0.2332], ["C", 0.5, 0.8333, 0.2332], ["C", 0.5, 0.3333, 0.2332], ["C", 0.6667, 0.6667, 0.2332], ["C", 0.8333, 0.0, 0.2332], ["C", 0.6667, 0.1667, 0.2332], ["C", 0.8333, 0.5, 0.2332], ["C", 0.0, 0.8333, 0.2332], ["C", 0.0, 0.3333, 0.2332], ["H", 0.1667, 0.6667, 0.2566], ["H", 0.3333, 0.0, 0.2566], ["H", 0.1667, 0.1667, 0.2566], ["H", 0.3333, 0.5, 0.2566], ["H", 0.5, 0.8333, 0.2566], ["H", 0.5, 0.3333, 0.2566], ["H", 0.6667, 0.6667, 0.2566], ["H", 0.8333, 0.0, 0.2566], ["H", 0.6667, 0.1667, 0.2566], ["H", 0.8333, 0.5, 0.2566], ["H", 0.0, 0.8333, 0.2566], ["H", 0.0, 0.3333, 0.2566], ["Ta", 0.0203, 0.3492, 0.6599], ["O", 0.6795, 0.4499, 0.7686], ["O", 0.6747, 0.3211, 0.633], ["O", 0.1531, 0.8393, 0.6339], ["O", 0.2836, 0.9576, 0.848], ["O", 0.6797, 0.7062, 0.9094], ["O", 0.6923, 0.8562, 0.6326], ["Ta", 0.269, 0.9578, 0.8062], ["O", 0.8325, 0.6746, 0.9615], ["O", 0.8708, 0.8679, 0.6842], ["O", 0.1593, 0.8598, 0.7645], ["O", 0.589, 0.1482, 0.9052], ["Ta", 0.4663, 0.9766, 0.9233], ["O", 0.9946, 0.6148, 0.7221], ["La", 0.6196, 0.4335, 0.9298], ["O", 0.138, 0.3028, 0.906], ["La", 0.0239, 0.9175, 0.8603], ["O", 0.1642, 0.8844, 0.695], ["O", 0.4567, 0.7516, 0.8299], ["O", 0.0301, 0.6994, 0.8722], ["La", 0.0468, 0.6969, 0.9299], ["O", 0.1343, 0.3994, 0.8266], ["O", 0.3465, 0.5173, 0.8711], ["Ta", 0.5989, 0.581, 0.7745], ["O", 0.2907, 0.9477, 0.909], ["O", 0.1542, 0.5696, 0.9058], ["Ta", 0.81, 0.8688, 0.9333], ["O", 0.634, 0.4607, 0.8698], ["O", 0.8401, 0.1759, 0.6326], ["Ta", 0.1738, 0.3414, 0.8656], ["O", 0.5083, 0.9995, 0.9639], ["Ta", 0.8154, 0.1236, 0.8428], ["O", 0.8433, 0.4614, 0.9023], ["Ta", 0.3867, 0.7434, 0.7932], ["O", 0.3393, 0.1754, 0.6329], ["O", 0.9996, 0.4877, 0.6322], ["Ta", 0.373, 0.5601, 0.6633], ["O", 0.2559, 0.1554, 0.7254], ["La", 0.9371, 0.6622, 0.7933], ["O", 0.786, 0.7341, 0.7735], ["Ta", 0.1668, 0.7885, 0.7281], ["O", 0.1599, 0.3284, 0.9622], ["O", 0.8495, 0.3343, 0.679], ["O", 0.6411, 0.1192, 0.8413], ["La", 0.7632, 0.3626, 0.7253], ["O", 0.1677, 0.5068, 0.6793], ["O", 0.5277, 0.732, 0.7676], ["O", 0.3603, 0.1782, 0.965], ["O", 0.3299, 0.6808, 0.9642], ["O", 0.8299, 0.6908, 0.8412], ["La", 0.9813, 0.6758, 0.6644], ["O", 0.3373, 0.7849, 0.7278], ["O", 0.8223, 0.0343, 0.9186], ["Ta", 0.6541, 0.1723, 0.6598], ["O", 0.6741, 0.8362, 0.9648], ["O", 0.8442, 0.4413, 0.8303], ["O", 0.4656, 0.8241, 0.9032], ["O", 0.6858, 0.3252, 0.9641], ["La", 0.3418, 0.545, 0.9293], ["La", 0.2663, 0.7286, 0.8668], ["La", 0.4499, 0.1994, 0.8664], ["O", 0.4937, 0.6967, 0.6879], ["O", 0.2017, 0.1895, 0.8563], ["O", 0.8269, 0.6621, 0.6322], ["O", 0.0794, 0.9224, 0.8107], ["O", 0.5394, 0.5426, 0.8117], ["O", 0.5205, 0.0246, 0.6336], ["La", 0.6505, 0.2247, 0.7932], ["O", 0.9333, 0.4267, 0.7736], ["La", 0.5803, 0.9089, 0.726], ["La", 0.6054, 0.6755, 0.8577], ["O", 0.9825, 0.8884, 0.9124], ["O", 0.3086, 0.3766, 0.689], ["Ta", 0.273, 0.3281, 0.7289], ["O", 0.9479, 0.2615, 0.8687], ["O", 0.3998, 0.2872, 0.906], ["O", 0.1613, 0.3452, 0.6322], ["O", 0.4962, 0.5029, 0.9636], ["La", 0.9293, 0.309, 0.9245], ["La", 0.1993, 0.0983, 0.6703], ["O", 0.1133, 0.2943, 0.7546], ["O", 0.9998, 0.1743, 0.6775], ["Ta", 0.0666, 0.378, 0.7871], ["O", 0.4807, 0.5156, 0.6349], ["O", 0.883, 0.1889, 0.8049], ["O", 0.2105, 0.7434, 0.8115], ["O", 0.6789, 0.1505, 0.7468], ["O", 0.6985, 0.0279, 0.6807], ["O", 0.9752, 0.9917, 0.9647], ["O", 0.4467, 0.4547, 0.7459], ["O", 0.4099, 0.157, 0.8066], ["Ta", 0.8365, 0.5339, 0.8636], ["Ta", 0.8344, 0.9796, 0.6608], ["O", 0.2338, 0.5576, 0.7783], ["O", 0.1723, 0.8567, 0.9651], ["O", 0.3377, 0.665, 0.6334], ["O", 0.8013, 0.9461, 0.8497], ["O", 0.9972, 0.4927, 0.9628], ["La", 0.1894, 0.1268, 0.9325], ["O", 0.5626, 0.1968, 0.6908], ["O", 0.4405, 0.9384, 0.7846], ["O", 0.9945, 0.0114, 0.6326]]}, "structure_after_r2scan": {"lattice_angstrom": [[9.228, 5.328, 0.0], [-9.228, 5.328, 0.0], [0.0, 0.0, 45.884]], "sites_fractional": [["Si", 0.0001, 0.4983, 0.5962], ["Si", 0.1639, 0.8354, 0.5989], ["Si", 0.9995, 0.0012, 0.5966], ["Si", 0.1676, 0.3348, 0.5958], ["Si", 0.3331, 0.6666, 0.5979], ["Si", 0.3356, 0.1685, 0.5979], ["Si", 0.498, 0.5014, 0.5984], ["Si", 0.6692, 0.8354, 0.5972], ["Si", 0.5011, 0.0022, 0.5977], ["Si", 0.6687, 0.3337, 0.5973], ["Si", 0.8317, 0.6664, 0.5974], ["Si", 0.8339, 0.1674, 0.5958], ["C", 0.167, 0.6686, 0.5847], ["C", 0.3333, 0.9999, 0.5845], ["C", 0.1679, 0.1676, 0.5837], ["C", 0.3336, 0.5013, 0.5833], ["C", 0.5003, 0.8343, 0.5848], ["C", 0.5021, 0.3364, 0.5847], ["C", 0.6649, 0.6666, 0.5842], ["C", 0.8338, 0.0015, 0.5829], ["C", 0.6671, 0.1669, 0.5831], ["C", 0.834, 0.5002, 0.5836], ["C", 0.9988, 0.8343, 0.5837], ["C", 0.0003, 0.3328, 0.5827], ["Si", 0.1668, 0.6674, 0.5429], ["Si", 0.3331, 0.9996, 0.543], ["Si", 0.1669, 0.1666, 0.5424], ["Si", 0.3337, 0.5003, 0.5423], ["Si", 0.4998, 0.8334, 0.5429], ["Si", 0.5005, 0.3342, 0.5429], ["Si", 0.666, 0.6663, 0.5428], ["Si", 0.8333, 0.0001, 0.5421], ["Si", 0.6665, 0.1665, 0.5422], ["Si", 0.8332, 0.4999, 0.5425], ["Si", 0.9999, 0.8335, 0.5426], ["Si", 0.9998, 0.3331, 0.5418], ["C", 0.1667, 0.5, 0.5288], ["C", 0.3333, 0.8333, 0.5288], ["C", 0.1667, 1.0, 0.5288], ["C", 0.3333, 0.3333, 0.5288], ["C", 0.5, 0.6667, 0.5288], ["C", 0.5, 0.1667, 0.5288], ["C", 0.6667, 0.5, 0.5288], ["C", 0.8333, 0.8333, 0.5288], ["C", 0.6667, 1.0, 0.5288], ["C", 0.8333, 0.3333, 0.5288], ["C", 0.0, 0.6667, 0.5288], ["C", 0.0, 0.1667, 0.5288], ["Si", 0.1667, 0.5, 0.4875], ["Si", 0.3333, 0.8333, 0.4875], ["Si", 0.1667, 1.0, 0.4875], ["Si", 0.3333, 0.3333, 0.4875], ["Si", 0.5, 0.6667, 0.4875], ["Si", 0.5, 0.1667, 0.4875], ["Si", 0.6667, 0.5, 0.4875], ["Si", 0.8333, 0.8333, 0.4875], ["Si", 0.6667, 1.0, 0.4875], ["Si", 0.8333, 0.3333, 0.4875], ["Si", 0.0, 0.6667, 0.4875], ["Si", 0.0, 0.1667, 0.4875], ["C", 0.1667, 0.6667, 0.4738], ["C", 0.3333, 0.0, 0.4738], ["C", 0.1667, 0.1667, 0.4738], ["C", 0.3333, 0.5, 0.4738], ["C", 0.5, 0.8333, 0.4738], ["C", 0.5, 0.3333, 0.4738], ["C", 0.6667, 0.6667, 0.4738], ["C", 0.8333, 0.0, 0.4738], ["C", 0.6667, 0.1667, 0.4738], ["C", 0.8333, 0.5, 0.4738], ["C", 0.0, 0.8333, 0.4738], ["C", 0.0, 0.3333, 0.4738], ["Si", 0.1667, 0.6667, 0.4326], ["Si", 0.3333, 0.0, 0.4326], ["Si", 0.1667, 0.1667, 0.4326], ["Si", 0.3333, 0.5, 0.4326], ["Si", 0.5, 0.8333, 0.4326], ["Si", 0.5, 0.3333, 0.4326], ["Si", 0.6667, 0.6667, 0.4326], ["Si", 0.8333, 0.0, 0.4326], ["Si", 0.6667, 0.1667, 0.4326], ["Si", 0.8333, 0.5, 0.4326], ["Si", 0.0, 0.8333, 0.4326], ["Si", 0.0, 0.3333, 0.4326], ["C", 1.0, 0.5, 0.419], ["C", 0.1667, 0.8333, 0.419], ["C", 0.0, 0.0, 0.419], ["C", 0.1667, 0.3333, 0.419], ["C", 0.3333, 0.6667, 0.419], ["C", 0.3333, 0.1667, 0.419], ["C", 0.5, 0.5, 0.419], ["C", 0.6667, 0.8333, 0.419], ["C", 0.5, 1.0, 0.419], ["C", 0.6667, 0.3333, 0.419], ["C", 0.8333, 0.6667, 0.419], ["C", 0.8333, 0.1667, 0.419], ["Si", 1.0, 0.5, 0.3778], ["Si", 0.1667, 0.8333, 0.3778], ["Si", 0.0, 0.0, 0.3778], ["Si", 0.1667, 0.3333, 0.3778], ["Si", 0.3333, 0.6667, 0.3778], ["Si", 0.3333, 0.1667, 0.3778], ["Si", 0.5, 0.5, 0.3778], ["Si", 0.6667, 0.8333, 0.3778], ["Si", 0.5, 1.0, 0.3778], ["Si", 0.6667, 0.3333, 0.3778], ["Si", 0.8333, 0.6667, 0.3778], ["Si", 0.8333, 0.1667, 0.3778], ["C", 0.1667, 0.6667, 0.364], ["C", 0.3333, 0.0, 0.364], ["C", 0.1667, 0.1667, 0.364], ["C", 0.3333, 0.5, 0.364], ["C", 0.5, 0.8333, 0.364], ["C", 0.5, 0.3333, 0.364], ["C", 0.6667, 0.6667, 0.364], ["C", 0.8333, 0.0, 0.364], ["C", 0.6667, 0.1667, 0.364], ["C", 0.8333, 0.5, 0.364], ["C", 0.0, 0.8333, 0.364], ["C", 0.0, 0.3333, 0.364], ["H", 0.1667, 0.6667, 0.3407], ["H", 0.3333, 0.0, 0.3407], ["H", 0.1667, 0.1667, 0.3407], ["H", 0.3333, 0.5, 0.3407], ["H", 0.5, 0.8333, 0.3407], ["H", 0.5, 0.3333, 0.3407], ["H", 0.6667, 0.6667, 0.3407], ["H", 0.8333, 0.0, 0.3407], ["H", 0.6667, 0.1667, 0.3407], ["H", 0.8333, 0.5, 0.3407], ["H", 0.0, 0.8333, 0.3407], ["H", 0.0, 0.3333, 0.3407], ["Si", 0.9978, 0.4985, 0.9989], ["Si", 0.1664, 0.8373, 0.9996], ["Si", 0.9972, 0.9961, 0.9998], ["Si", 0.1658, 0.3302, 0.998], ["Si", 0.3309, 0.6683, 0.9982], ["Si", 0.3402, 0.1688, 0.0004], ["Si", 0.4995, 0.4981, 0.9992], ["Si", 0.6623, 0.8278, 1.0], ["Si", 0.498, 0.9953, 0.9999], ["Si", 0.6702, 0.3324, 0.9998], ["Si", 0.8327, 0.6668, 0.9981], ["Si", 0.8315, 0.1643, 0.0085], ["C", 0.1645, 0.6665, 0.0127], ["C", 0.3353, 0.9998, 0.0139], ["C", 0.1664, 0.1646, 0.0125], ["C", 0.3311, 0.4991, 0.0122], ["C", 0.4987, 0.8308, 0.0135], ["C", 0.5042, 0.3351, 0.014], ["C", 0.6662, 0.6648, 0.0133], ["C", 0.8307, 0.9966, 0.0139], ["C", 0.664, 0.1631, 0.0142], ["C", 0.8341, 0.501, 0.0131], ["C", 0.9975, 0.832, 0.0137], ["C", 0.0, 0.3322, 0.0134], ["Si", 0.166, 0.6669, 0.0541], ["Si", 0.3334, 0.9994, 0.0547], ["Si", 0.1671, 0.1663, 0.0541], ["Si", 0.3331, 0.4998, 0.0539], ["Si", 0.4989, 0.8319, 0.0545], ["Si", 0.5012, 0.3344, 0.0547], ["Si", 0.6663, 0.6656, 0.0544], ["Si", 0.8328, 0.9986, 0.0557], ["Si", 0.6652, 0.1659, 0.0558], ["Si", 0.8336, 0.5014, 0.0542], ["Si", 0.9996, 0.8327, 0.0545], ["Si", 0.0009, 0.334, 0.0554], ["C", 0.1667, 0.5, 0.0685], ["C", 0.3333, 0.8333, 0.0685], ["C", 0.1667, 1.0, 0.0685], ["C", 0.3333, 0.3333, 0.0685], ["C", 0.5, 0.6667, 0.0685], ["C", 0.5, 0.1667, 0.0685], ["C", 0.6667, 0.5, 0.0685], ["C", 0.8333, 0.8333, 0.0685], ["C", 0.6667, 1.0, 0.0685], ["C", 0.8333, 0.3333, 0.0685], ["C", 0.0, 0.6667, 0.0685], ["C", 0.0, 0.1667, 0.0685], ["Si", 0.1667, 0.5, 0.1097], ["Si", 0.3333, 0.8333, 0.1097], ["Si", 0.1667, 1.0, 0.1097], ["Si", 0.3333, 0.3333, 0.1097], ["Si", 0.5, 0.6667, 0.1097], ["Si", 0.5, 0.1667, 0.1097], ["Si", 0.6667, 0.5, 0.1097], ["Si", 0.8333, 0.8333, 0.1097], ["Si", 0.6667, 1.0, 0.1097], ["Si", 0.8333, 0.3333, 0.1097], ["Si", 0.0, 0.6667, 0.1097], ["Si", 0.0, 0.1667, 0.1097], ["C", 0.1667, 0.6667, 0.1235], ["C", 0.3333, 0.0, 0.1235], ["C", 0.1667, 0.1667, 0.1235], ["C", 0.3333, 0.5, 0.1235], ["C", 0.5, 0.8333, 0.1235], ["C", 0.5, 0.3333, 0.1235], ["C", 0.6667, 0.6667, 0.1235], ["C", 0.8333, 0.0, 0.1235], ["C", 0.6667, 0.1667, 0.1235], ["C", 0.8333, 0.5, 0.1235], ["C", 0.0, 0.8333, 0.1235], ["C", 0.0, 0.3333, 0.1235], ["Si", 0.1667, 0.6667, 0.1646], ["Si", 0.3333, 0.0, 0.1646], ["Si", 0.1667, 0.1667, 0.1646], ["Si", 0.3333, 0.5, 0.1646], ["Si", 0.5, 0.8333, 0.1646], ["Si", 0.5, 0.3333, 0.1646], ["Si", 0.6667, 0.6667, 0.1646], ["Si", 0.8333, 0.0, 0.1646], ["Si", 0.6667, 0.1667, 0.1646], ["Si", 0.8333, 0.5, 0.1646], ["Si", 0.0, 0.8333, 0.1646], ["Si", 0.0, 0.3333, 0.1646], ["C", 1.0, 0.5, 0.1782], ["C", 0.1667, 0.8333, 0.1782], ["C", 0.0, 0.0, 0.1782], ["C", 0.1667, 0.3333, 0.1782], ["C", 0.3333, 0.6667, 0.1782], ["C", 0.3333, 0.1667, 0.1782], ["C", 0.5, 0.5, 0.1782], ["C", 0.6667, 0.8333, 0.1782], ["C", 0.5, 1.0, 0.1782], ["C", 0.6667, 0.3333, 0.1782], ["C", 0.8333, 0.6667, 0.1782], ["C", 0.8333, 0.1667, 0.1782], ["Si", 1.0, 0.5, 0.2195], ["Si", 0.1667, 0.8333, 0.2195], ["Si", 0.0, 0.0, 0.2195], ["Si", 0.1667, 0.3333, 0.2195], ["Si", 0.3333, 0.6667, 0.2195], ["Si", 0.3333, 0.1667, 0.2195], ["Si", 0.5, 0.5, 0.2195], ["Si", 0.6667, 0.8333, 0.2195], ["Si", 0.5, 1.0, 0.2195], ["Si", 0.6667, 0.3333, 0.2195], ["Si", 0.8333, 0.6667, 0.2195], ["Si", 0.8333, 0.1667, 0.2195], ["C", 0.1667, 0.6667, 0.2332], ["C", 0.3333, 0.0, 0.2332], ["C", 0.1667, 0.1667, 0.2332], ["C", 0.3333, 0.5, 0.2332], ["C", 0.5, 0.8333, 0.2332], ["C", 0.5, 0.3333, 0.2332], ["C", 0.6667, 0.6667, 0.2332], ["C", 0.8333, 0.0, 0.2332], ["C", 0.6667, 0.1667, 0.2332], ["C", 0.8333, 0.5, 0.2332], ["C", 0.0, 0.8333, 0.2332], ["C", 0.0, 0.3333, 0.2332], ["H", 0.1667, 0.6667, 0.2566], ["H", 0.3333, 0.0, 0.2566], ["H", 0.1667, 0.1667, 0.2566], ["H", 0.3333, 0.5, 0.2566], ["H", 0.5, 0.8333, 0.2566], ["H", 0.5, 0.3333, 0.2566], ["H", 0.6667, 0.6667, 0.2566], ["H", 0.8333, 0.0, 0.2566], ["H", 0.6667, 0.1667, 0.2566], ["H", 0.8333, 0.5, 0.2566], ["H", 0.0, 0.8333, 0.2566], ["H", 0.0, 0.3333, 0.2566], ["Ta", 0.0211, 0.3409, 0.6597], ["O", 0.6709, 0.406, 0.7692], ["O", 0.6746, 0.3196, 0.633], ["O", 0.1497, 0.8357, 0.6345], ["O", 0.2808, 0.9184, 0.8483], ["O", 0.6769, 0.6795, 0.91], ["O", 0.6903, 0.8514, 0.6327], ["Ta", 0.2646, 0.9207, 0.8066], ["O", 0.8334, 0.6726, 0.962], ["O", 0.8624, 0.8624, 0.6853], ["O", 0.157, 0.8293, 0.7645], ["O", 0.5803, 0.0938, 0.9046], ["Ta", 0.462, 0.9291, 0.9246], ["O", 0.9891, 0.582, 0.724], ["La", 0.612, 0.4094, 0.9299], ["O", 0.1407, 0.2684, 0.9069], ["La", 0.0184, 0.8823, 0.8603], ["O", 0.158, 0.8499, 0.6955], ["O", 0.4468, 0.708, 0.8297], ["O", 0.0252, 0.6665, 0.8732], ["La", 0.0441, 0.6751, 0.9308], ["O", 0.1351, 0.3507, 0.8258], ["O", 0.3418, 0.4824, 0.8719], ["Ta", 0.5904, 0.5382, 0.7746], ["O", 0.2874, 0.9014, 0.9098], ["O", 0.1414, 0.5292, 0.907], ["Ta", 0.8072, 0.8438, 0.9339], ["O", 0.6288, 0.4281, 0.8705], ["O", 0.8393, 0.1714, 0.6326], ["Ta", 0.1726, 0.3024, 0.8662], ["O", 0.5064, 0.993, 0.9642], ["Ta", 0.8125, 0.0893, 0.8441], ["O", 0.8366, 0.432, 0.9036], ["Ta", 0.3795, 0.7044, 0.7929], ["O", 0.3369, 0.1712, 0.6329], ["O", 0.9993, 0.4828, 0.6321], ["Ta", 0.3703, 0.5458, 0.6625], ["O", 0.2489, 0.1285, 0.7215], ["La", 0.9315, 0.6246, 0.7933], ["O", 0.7789, 0.6901, 0.7726], ["Ta", 0.1645, 0.7548, 0.7286], ["O", 0.153, 0.3257, 0.9625], ["O", 0.8507, 0.3308, 0.6785], ["O", 0.6376, 0.0839, 0.8424], ["La", 0.7643, 0.3326, 0.7267], ["O", 0.166, 0.4995, 0.6793], ["O", 0.5217, 0.6921, 0.7681], ["O", 0.3594, 0.1802, 0.9657], ["O", 0.3325, 0.6813, 0.9627], ["O", 0.8255, 0.6547, 0.8414], ["La", 0.9748, 0.6524, 0.6641], ["O", 0.3372, 0.7544, 0.73], ["O", 0.8198, 0.0073, 0.9182], ["Ta", 0.6544, 0.1691, 0.6592], ["O", 0.6717, 0.8278, 0.9645], ["O", 0.8402, 0.4021, 0.8321], ["O", 0.4564, 0.7739, 0.9032], ["O", 0.6847, 0.3189, 0.9652], ["La", 0.3397, 0.523, 0.9301], ["La", 0.2598, 0.6912, 0.8673], ["La", 0.4521, 0.1582, 0.8671], ["O", 0.4947, 0.6796, 0.6874], ["O", 0.2006, 0.149, 0.8583], ["O", 0.8294, 0.659, 0.6325], ["O", 0.0746, 0.8858, 0.8111], ["O", 0.5367, 0.5032, 0.812], ["O", 0.5181, 0.0203, 0.6337], ["La", 0.6445, 0.1815, 0.7935], ["O", 0.9243, 0.3861, 0.7749], ["La", 0.5823, 0.8755, 0.7253], ["La", 0.6, 0.6414, 0.858], ["O", 0.9802, 0.8611, 0.9128], ["O", 0.3062, 0.3652, 0.6881], ["Ta", 0.2645, 0.2998, 0.7271], ["O", 0.9517, 0.2302, 0.869], ["O", 0.402, 0.2456, 0.9063], ["O", 0.1631, 0.3442, 0.6319], ["O", 0.4984, 0.4952, 0.9637], ["La", 0.9422, 0.2923, 0.9256], ["La", 0.1937, 0.0624, 0.6688], ["O", 0.1032, 0.2568, 0.7536], ["O", 0.9992, 0.1677, 0.6774], ["Ta", 0.0597, 0.336, 0.787], ["O", 0.481, 0.5068, 0.6345], ["O", 0.8761, 0.1491, 0.8059], ["O", 0.2023, 0.7045, 0.8116], ["O", 0.6733, 0.1111, 0.7466], ["O", 0.6968, 0.0221, 0.6806], ["O", 0.9746, 0.9859, 0.9644], ["O", 0.4367, 0.4148, 0.746], ["O", 0.4055, 0.1197, 0.8075], ["Ta", 0.8308, 0.4996, 0.8642], ["Ta", 0.8322, 0.9744, 0.6607], ["O", 0.2238, 0.519, 0.7785], ["O", 0.1667, 0.8536, 0.9647], ["O", 0.3366, 0.6578, 0.6337], ["O", 0.7983, 0.9114, 0.8506], ["O", 0.994, 0.4838, 0.9635], ["La", 0.1895, 0.089, 0.9326], ["O", 0.5649, 0.1927, 0.6905], ["O", 0.4365, 0.9025, 0.7864], ["O", 0.993, 0.0072, 0.6327]]}, "definitions": "The barrier for holes is the channel's valence edge less the insulator's, and that for electrons is the insulator's conduction edge less the channel's. By our own rule, the glass's valence edge passes over one filled level for every 20 anions, which in oxides usually puts it 0.2 to 0.7 eV under the highest, and with nitrogen can put it further. Its conduction edge passes over up to as many empty levels that are spread over fewer than ten atoms.", "run_times": ["r²SCAN and HSE06 on the channel's crystal (8 atoms): 8 s on 16 vCPUs (Intel Xeon).", "melt, quench and vibrations of the glass with PET-MAD, 6 runs (96 atoms): 707 to 2,110 s each on 4 vCPUs (AMD EPYC, Intel Xeon).", "r²SCAN relaxation of the glass in the DFT code, 6 runs (96 atoms): 249 to 568 s each on 16 vCPUs (AMD EPYC).", "levels of the glass in the DFT code, once with HSE06 and twice with dielectric-dependent PBE0, 6 runs (96 atoms): 239 to 573 s each on 16 vCPUs (AMD EPYC, Intel Xeon).", "melt and quench of the insulator on the channel with PET-MAD, 10 runs (270 atoms): 1,051 to 1,424 s each on 16 vCPUs (AMD EPYC).", "r²SCAN relaxation of the stack in the DFT code, 10 runs (366 atoms): 294 to 514 s each on 16 vCPUs (AMD EPYC, Intel Xeon)."]}